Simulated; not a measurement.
{"formula": "RbSrDyCl6", "space_group": "P-31c", "property": "effective masses", "method": {"name": "r²SCAN+rVV10 without spin–orbit coupling or phonons, as the bare bands' conductivity masses, averaged over each edge's carriers at 300 K", "program": "Our DFT code and BoltzTraP2 26.3.1"}, "notes": ["A carrier's mass is the harmonic mean over directions.", "The distance to the next band is the least at one k-point, among the states within 0.1 eV of the edge.", "Real 4f levels, which are left out, can lie within the gap, and then take the place of a band edge.", "Coordinates of k are in the reciprocal axes of the conventional cell.", "The remaining notes are on the crystal's structure and ground state.", "Dy is calculated as trivalent, with its 4f electrons held in the core, so their moment and levels are left out. Its PAW file is pslibrary's, regenerated with an added f projector that was set by agreement with VASP.", "The gap in r²SCAN+rVV10 is usually too narrow, but the 4f levels that are left out, above all Pr's and Tb's, can really lie inside a wide gap, and make the real one narrower still."], "caution": "Some of these results are doubtful; see the notes after them.", "structure": {"cell": {"a": 7.314, "c": 13.048}, "sites": [["Rb", "2b", 0, 0, 0], ["Sr", "2c", "1/3", "2/3", 0.25], ["Dy", "2d", "2/3", "1/3", 0.25], ["Cl", "12i", 0.0251, 0.3856, 0.634]], "relaxed_in": "r²SCAN+rVV10", "starting_structure": "a calculated one from the Alexandria database"}, "values": {"electron_mass_mₑ": 4.7, "electron_masses_by_direction_mₑ": {"in the ab plane": 3.5, "along c": 14}, "electron_density_of_states_mass_mₑ": 7.8, "effective_density_of_conduction_states_at_300_K_per_cm3": 5.5e+20, "conduction_bottom_at": "M", "distance_to_the_next_conduction_band_eV": 0.0, "hole_mass_mₑ": 8.7, "hole_masses_by_direction_mₑ": {"in the ab plane": 22, "along c": 4.0}, "hole_density_of_states_mass_mₑ": 16, "effective_density_of_valence_states_at_300_K_per_cm3": 1.6e+21, "valence_top_at": "near k = (0.22, 0, 0)", "distance_to_the_next_valence_band_eV": 0.0}, "ground_state": {"method": "r²SCAN+rVV10", "program": "our DFT code", "energy_above_hull_meV_per_atom": 53, "magnetic_order_without_4f_moments": "none"}, "notes_on_the_results": {"notes": ["HSE06 puts the valence top at Γ, so the holes' masses may differ from these."], "on_the_method": {"known_error": "We have no test on bands as narrow as its electrons' and holes', whose masses depend strongly on the functional, and whose real carriers often hop as small polarons."}}, "run_times": {"this_property": ["Our DFT code, r²SCAN+rVV10 single point with band energies, 5 runs (18 atoms, 32 k-points): from 6 s (bands at 24 k-points) to 54 s (bands at 320 k-points) on 16 vCPUs, summing to 2.8 min.", "Our DFT code, r²SCAN+rVV10 single point with band energies (18 atoms, 32 k-points, bands at 1 k-point): 22 s on 4 vCPUs (Intel Xeon).", "BoltzTraP2, band interpolation and Boltzmann transport (18 atoms, 20 bands, 194 irreducible k-points): 5 s on 4 vCPUs (AMD EPYC).", "Together these used 46 vCPU-minutes."]}}